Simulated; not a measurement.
{"formula": "CsRb2CdH5", "space_group": "I4/mcm", "property": "point defect", "of": {"defect": "interstitial Cd"}, "method": {"name": "HSE06 supercell at one k-point, with the atoms held where r²SCAN left them after a search in PBEsol, and corrected for its size", "program": "VASP 6.6.1, with our DFT code for the band gap and the permittivities, and pydefect 0.10.1 for the correction"}, "notes": ["Charges from +2 to −2 were calculated, in a supercell of 72 atoms whose images lie 11.4 Å apart. There, at one mean-value k-point, away from Γ, VASP relaxed 13 defect structures with PBEsol, and then, with r²SCAN, the best at each charge that the defect held. A relaxation stops, often at its first step in the second functional, once it is predicted to gain under 4 meV more in the first or 8 meV in the second, and that gain is counted. One that runs out of steps may have up to 50 meV left. The size correction (after Kumagai and Oba) uses a static permittivity of 7.4 to 8.1 by axis.", "Each charge's spin was chosen at a k-point that splits degenerate levels, and in PBEsol unless another came close there, so a higher one may be the true one. Only its likeliest places were calculated, so a lower one may have been missed. Only the nearest neighbours are listed, so longer bonds may be left out.", "The remaining notes are on the crystal's structure and ground state.", "The gap in r²SCAN is typically 20 to 30% too narrow, by our tests."], "caution": "Some of these results are doubtful; see the notes after them.", "values": {"host_band_gap_eV": 3.79, "stable_charges": [2, 0, -1, -2], "transition_levels": [{"charges": "+2/0", "above_valence_band_eV": 1.95, "below_conduction_band_eV": 1.84}, {"charges": "0/-1", "above_valence_band_eV": 3.21, "below_conduction_band_eV": 0.58}, {"charges": "-1/-2", "above_valence_band_eV": 3.22, "below_conduction_band_eV": 0.57}]}, "structure": {"cell": {"a": 8.079, "c": 12.334}, "sites": [["Cs", "4a", 0, 0, 0.25], ["Rb", "8h", 0.1804, 0.6804, 0], ["Cd", "4b", 0, 0.5, 0.25], ["H", "4c", 0, 0, 0], ["H", "16l", 0.1269, 0.6269, 0.3413]], "relaxed_in": "r²SCAN", "starting_structure": "a calculated one from the Alexandria database"}, "ground_state": {"method": "r²SCAN", "program": "our DFT code", "energy_above_hull_meV_per_atom": 0, "magnetic_order": "none"}, "notes_on_the_results": {"notes": ["VASP then ran HSE06 on five of the defect's structures and on the perfect cell, with the atoms held. Those are the states that were stable in r²SCAN or might become so, and the hybrid hasn't tested any other charge. The valence-band top is the perfect cell's highest level, moved by r²SCAN's step from its k-point to the true top, and the gap of 3.8 eV is HSE06's by our DFT code.", "As the Fermi level rises through the gap, the defect's charge goes from +2 to 0, then −1, then −2. (+2/0) lies 1.95 eV above the valence-band top and 1.84 eV below the conduction-band bottom. It takes more than one electron at once (negative U), and there the charge +1 lies 0.59 eV higher. (0/−1) lies 3.21 eV above the valence-band top and 0.58 eV below the conduction-band bottom. (−1/−2) lies 3.22 eV above the valence-band top and 0.57 eV below the conduction-band bottom.", "Counting from the valence-band top, the study from r²SCAN's energies, in the same gap, has (+2/0) at 1.84 eV; (0/−2) at 3.21 eV.", "At a charge of +2, it has 4 H at 1.78 to 1.97 Å, and one H atom has moved 1.7 Å towards it. At a charge of 0, it has 3 H at 2.43 to 2.92 Å and 1 Cd at 2.88 Å, and 2 H atoms have moved 2.1 to 2.5 Å away from it. At a charge of −1, with one unpaired electron and 49% of the atoms' spin on one Cd and one Rb, it has 2 H at 1.83 to 2.05 Å, and one H atom has moved 2.1 Å off its site. At a charge of −2, it has 2 H at 1.88 Å, and 2 H atoms have moved 2.0 to 2.1 Å off their sites.", "The charge −1 is stable by only 0.01 eV, which is within this method's error, so it may not be stable at all. HSE06 often makes so wide a gap too narrow, by a few tenths of an eV or, in the widest, by over 2 eV, so levels may lie further from one edge or both than is given, and one just inside the true gap may be missed."], "on_the_method": {"known_error": "This sort of defect wasn't checked systematically, but donors' levels deeper than 0.1 eV were 0.3 eV from measured ones on average, and anion vacancies' 0.5 eV."}}, "run_times": {"this_property": ["Our DFT code, r²SCAN single point (18 atoms, 3×3×3 k-mesh): 7 s on 4 vCPUs (Intel Xeon).", "Our DFT code, HSE06 single point with band energies (18 atoms, 16 k-points, bands at 1 k-point): 44 s on 16 vCPUs (Intel Xeon).", "Our DFT code, r²SCAN single point with band energies (18 atoms, 75 k-points, bands at 4 k-points): 11 s on 4 vCPUs (Intel Xeon).", "Our DFT code, r²SCAN DFPT Γ-point phonons, permittivity and Born charges with their ground state (18 atoms, 3×3×3 k-mesh, further k-points of its own for the field's response): 42 s on 16 vCPUs (Intel Xeon).", "pydefect, finite-size charge corrections, 19 runs: 1 to 3 s each on 4 vCPUs, summing to 37 s.", "Its runs, timed or not, include those on the perfect crystal, and the semilocal search for the defect's structures."]}}